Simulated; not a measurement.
{"film": "amorphous InGaZnO₄ (cooled at 3 K/ps)", "defect": "an oxygen vacancy", "method": "Plane-wave PAW DFT in VASP 6.6.1, with the potentials In_d, Ga_d_GW, Zn, O and H, at 450 eV, in a periodic amorphous cell of about 72 metal atoms, made self-consistent at the one k-point (¼, ¼, ¼). Each run begins with a rough one in PBEsol, which in a charged cell gives a BRMIX warning, as it starts from neutral atoms. Every run is a single point at a structure that r²SCAN relaxed in our DFT code, in a cell that a learned potential had quenched. A defect's structure is a minimum from a search about one site. It needn't be the lowest there, nor its charge the stable one. The cell has one defect for about 100 O, and a uniform background cancels any charge. Its O are matched to the perfect film's by the least movement, which also names any vacant site, and a distance from the defect is from the nearest of that site and its H. r²SCAN and LAK are meta-GGAs, and HSE06 is a screened hybrid. A quadrupole coupling, as NMR sees it, is C_Q = eQV_zz/h, where V_zz is the largest principal value in size of the electric field gradient at the nucleus, with the atoms at rest and no spin. η is that tensor's asymmetry, from 0 to 1, and near 1 the sign of C_Q means little. Q is 2.85783 for ²H, −25.58 for ¹⁷O, 772 for ¹¹⁵In, 107 for ⁷¹Ga and 122 for ⁶⁷Zn, in mb (Pyykkö, Mol. Phys. 116, 1328, 2018), the last good to 8%. The cores are frozen, so their polarisation is left out. The atoms described are any H, any hydroxyl's O, the nearest metal to any H on metal and, where electrons are trapped, the nearby metal or pair of metals whose spheres gain most s electrons in r²SCAN. Beside an H, those must also match the metals that hold the electrons in our DFT code. If that leaves no O or no metal, the most changed one is added, which is that within 4 Å whose 1s level the defect moves most, up or down. In, Ga and Zn count as bonded to O within 2.65, 2.35 and 2.5 Å, and to H within 2.45, 2.2 and 2.25, and H to O within 1.3.", "film's_making": "The film is modelled by 8 cubic, periodic and stoichiometric cells of 168 atoms, with no surface and no hydrogen of their own. A learned potential cooled each from a melt, at 3 K/ps from 1,900 to 700 K, at no pressure. r²SCAN relaxed the cells to zero pressure, though a cube keeps a shear stress of about 1 GPa, and aged them: it put a vacancy (neutral, and +2) or a proton at each O, or a hydride beside each metal atom, relaxed, undid that and relaxed again, and kept any form that was over 0.04 eV lower with no O–O or metal–metal bond. A wider search can still find lower ones. A sputtered or ALD film isn't made so, and its structure may differ.", "known_errors": "Against PySCF's r²SCAN with all electrons in 11 small molecules, the gradients at In, Ga and Zn were on average 10 to 12% too small with the usual potentials, and 2 to 4% with semicore ones, which free the next s and p shells. With either they were about 4% too small at O, and 3% too large at H. In four cells of amorphous InGaZnO₄, semicore potentials raised In's by 10%, Ga's by 9% and Zn's by 4%. No value here is corrected for that. In five defects' cells with the usual potentials, a cutoff of 600 eV or four k-points moved an element's in r²SCAN by under 1% on average. No larger cell was tried, and no second code has repeated a film.", "lab_check": "Against seven measured couplings of Zn, Ga and O in crystalline oxides and hydroxides, r²SCAN's median miss was 20%, which misses our bar of 15%, LAK's 20% and HSE06's 18%. r²SCAN's were 20 to 26% too small at three Ga, 43% at the one Zn, and up to 17% too large at three O. With semicore potentials, which we tried afterwards, its median miss was 18%. We found none at In or H, or in a film.", "series": "Quadrupole couplings: oxygen vacancies in amorphous InGaZnO₄ (cooled at 3 K/ps)", "cell": {"name": "cell 3, site 85, from a later search", "atoms_with_no_defect": "In24 Ga24 Zn24 O96", "side_Å": 12.85, "film's_density_g/cm³": 5.88}, "charge": "+2", "metals_about_the_vacant_site_in_the_perfect_film": "Ga2Zn2", "atoms_within_4_Å_of_the_defect_or_described_below,_by_their_numbers_in_this_cell,_xyz_in_Å": "the vacant site: 0.00 0.00 0.00; O 101: 0.47 1.11 1.64; Ga 46: 1.49 1.45 0.18; Zn 64: -0.54 0.13 -2.09; O 118: 1.19 1.05 -1.58; Zn 52: -0.17 -2.28 -0.28; Ga 42: 0.28 -0.58 2.35; O 159: 0.90 -1.98 1.31; O 109: -1.61 -1.41 -1.39; O 100: -1.56 -0.48 2.36; O 89: 3.07 0.47 0.27; O 95: 1.51 -2.40 -1.31; O 150: -1.20 2.00 -2.29; In 6: -1.74 1.61 2.46; O 119: -1.91 2.82 0.85; O 82: 1.32 3.26 -0.07; In 13: 2.95 -1.99 0.17; O 115: -3.62 0.46 -0.14; O 104: 0.48 -0.54 -3.60; Ga 47: -3.40 -1.19 -0.90; In 16: -2.82 2.32 -0.93; In 3: 0.73 3.13 -2.25; Zn 69: 2.26 0.71 -3.21", "nuclei": [{"nucleus": "¹⁷O of atom 118", "is": "the most changed O within 4 Å", "neighbours_(and_how_many_O_each_metal_has)": "Ga at 1.83 Å (4 O), Zn at 1.98 Å (5 O), Zn at 2.02 Å (4 O), In at 2.24 Å (6 O)", "from_the_defect_Å": 2.24, "in_the_perfect_film": "Ga at 1.86 Å (5 O), Zn at 1.88 Å (5 O), In at 2.10 Å (6 O), Zn at 2.15 Å (5 O)", "moved_from_there_Å": 0.51, "in_the_perfect_film_in_r²SCAN": {"C_Q_MHz": 2.83, "η": 0.89}, "C_Q_MHz": {"r²SCAN": -2.98, "LAK": -2.91, "HSE06": -3.0}, "η": {"r²SCAN": 0.79, "LAK": 0.78, "HSE06": 0.8}}, {"nucleus": "⁶⁷Zn of atom 64", "is": "the most changed metal within 4 Å", "neighbours": "O at 1.94, 1.99, 2.00 and 2.02 Å; nearest metal Zn at 3.04 Å", "from_the_defect_Å": 2.17, "in_the_perfect_film": "O at 1.92, 1.98, 2.04, 2.15 and 2.38 Å; nearest metal Zn at 2.78 Å", "moved_from_there_Å": 0.33, "in_the_perfect_film_in_r²SCAN": {"C_Q_MHz": -22.0, "η": 0.63}, "C_Q_MHz": {"r²SCAN": 22.6, "LAK": 23.2, "HSE06": 22.9}, "η": {"r²SCAN": 0.26, "LAK": 0.25, "HSE06": 0.26}}], "other_atoms_within_4_Å": {"columns": "the atom (and its neighbours), its distance from the defect in Å, C_Q in MHz in the perfect film in r²SCAN, the same here in r²SCAN, LAK and HSE06, and η here in r²SCAN", "rows": ["O 101 (InGa2, was Ga2Zn) 2.04 -1.79 3.91 3.59 4.15 0.97", "Ga 46 (4 O, was 5 O) 2.09 18.0 23.5 23.4 24.3 0.39", "Zn 52 (4 O, was 5 O) 2.31 14.4 -17.0 -17.3 -17.7 0.90", "Ga 42 (4 O, was 5 O) 2.43 12.1 -13.2 -13.2 -13.7 0.90", "O 159 (InGaZn2) 2.54 2.22 0.84 0.79 0.91 0.60", "O 109 (InGaZn2) 2.55 -3.44 -3.70 -3.45 -3.85 0.80", "O 100 (In2Ga) 2.87 5.98 4.38 4.00 4.63 0.12", "O 89 (In2GaZn) 3.12 2.85 -2.47 -2.33 -2.60 0.50", "O 95 (InGaZn) 3.12 4.92 4.91 4.61 5.09 0.62", "O 150 (In2Zn2) 3.27 -1.66 -1.88 -1.88 1.93 0.97", "In 6 (5 O, was 4 O) 3.42 297 -252 -249 -265 0.80", "O 119 (In2Zn) 3.51 5.61 5.35 4.97 5.60 0.43", "O 82 (InGa2) 3.52 4.95 5.21 4.83 5.46 0.52", "In 13 (6 O) 3.57 198 258 257 273 0.92", "O 115 (InGa2) 3.65 5.47 5.31 5.00 5.48 0.22", "O 104 (InZn3) 3.67 2.50 1.15 1.02 1.26 0.82", "Ga 47 (4 O) 3.71 18.8 18.7 18.7 19.5 0.49", "In 16 (5 O) 3.77 -255 -254 -251 -269 0.74", "In 3 (6 O) 3.93 -200 -148 -146 -158 0.67", "Zn 69 (5 O) 3.99 -26.9 -21.6 -22.1 -22.6 0.17"]}, "run_times": ["r²SCAN ground state, with core levels and field gradients, in VASP, 2 runs (167 to 168 atoms): 783 to 847 s each on 16 vCPUs (AMD EPYC).", "LAK ground state, with core levels and field gradients, in VASP (167 atoms): 721 s on 16 vCPUs (Intel Xeon).", "HSE06 ground state, with core levels and field gradients, in VASP (167 atoms): 3,627 s on 16 vCPUs (AMD EPYC)."]}